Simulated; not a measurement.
{"formula": "Sr2MgWO6", "space_group": "I4/m", "property": "point defect", "of": {"defect": "Al on Mg's site"}, "method": {"name": "HSE06 supercell at one k-point, with the atoms held where r²SCAN left them after a search in PBEsol, and corrected for its size", "program": "VASP 6.6.1, with our DFT code for the band gap and the permittivities, and pydefect 0.10.1 for the correction", "known_error": "Twenty donors' levels were 0.13 eV from measured ones on average, but the eight deeper than 0.1 eV were 0.3 off and the worst 1.2."}, "notes": ["Charges from +1 to −1 were calculated, in a supercell of 60 atoms whose images lie 9.7 Å apart. There, at one mean-value k-point, away from Γ, VASP relaxed nine defect structures with PBEsol, and then, with r²SCAN, the best at each charge that the defect held. A relaxation stops, often at its first step in the second functional, once it is predicted to gain under 4 meV more in the first or 8 meV in the second, and that gain is counted. One that runs out of steps may have up to 50 meV left. The size correction (after Kumagai and Oba) uses a static permittivity of 19 to 22 by axis.", "Only the nearest neighbours are listed, so longer bonds may be left out.", "In such a compound of W, HSE06's gap may be too wide as well as too narrow, and the levels' depths err with it.", "The remaining notes are on the crystal's structure and ground state.", "In a wide-gap oxide of Ti, V, Nb, Ta, Mo or W, the gap in r²SCAN is typically 0 to 15% below the measured edge of absorption, by our tests."], "caution": "Some of these results are doubtful; see the notes after them.", "values": {"host_band_gap_eV": 4.46, "stable_charges": [1, 0], "further_charges_may_be_stable": true, "transition_levels": [{"charges": "+1/0", "above_valence_band_eV": 4.09, "below_conduction_band_eV": 0.37}]}, "structure": {"cell": {"a": 5.57, "c": 7.971}, "sites": [["Sr", "4d", 0, 0.5, 0.25], ["Mg", "2a", 0, 0, 0], ["W", "2b", 0, 0, 0.5], ["O", "4e", 0, 0, 0.259], ["O", "8h", 0.2238, 0.2946, 0]], "relaxed_in": "r²SCAN", "starting_structure": "a calculated one from the Materials Project"}, "ground_state": {"method": "r²SCAN", "program": "our DFT code", "energy_above_hull_meV_per_atom": 0, "magnetic_order": "none"}, "notes_on_the_results": {"notes": ["VASP then ran HSE06 on two of the defect's structures and on the perfect cell, with the atoms held. Those are the states that were stable in r²SCAN or might become so, and the hybrid hasn't tested any other charge. The valence-band top is the perfect cell's highest level, moved by r²SCAN's step from its k-point to the true top, and the gap of 4.5 eV is HSE06's by our DFT code. These values leave out spin–orbit coupling, which narrows the ground state's gap by 0.02 eV.", "As the Fermi level rises through the gap, the defect's charge goes from +1 to 0. (+1/0) lies 4.09 eV above the valence-band top and 0.37 eV below the conduction-band bottom. No negative state was found to be stable in the gap (but no starting structure put a second electron into the first one's distortion).", "Counting from the valence-band top, the study from r²SCAN's energies, in the same gap, has (+1/0) at 3.84 eV. That study's energy at a charge of 0 isn't plain r²SCAN's, whose self-interaction tends to spread a carrier. The trapped electron's energy is taken from its orbital, as calculated in the same structure without that carrier.", "At a charge of +1, it has 6 O at 1.94 to 1.97 Å, where Mg had 6 O at 2.06 Å. At a charge of 0, with one unpaired electron and 79% of the atoms' spin on one W, it has 6 O at 1.90 to 1.96 Å, where Mg had 6 O at 2.06 Å.", "With self-interaction taken out, the study in r²SCAN traps an electron 0.62 eV from the conduction-band bottom, at a charge of 0. Methods can differ by half an eV or more on such a carrier, even on one structure.", "At a charge of −1 the extra electrons spread widely from each of the search's usual starting structures that settled in PBEsol, whose conduction band lies too low. A DX centre isn't ruled out."]}, "run_times": {"this_property": ["Our DFT code, HSE06 single point with band energies (10 atoms, 4×4×4 k-mesh, bands at 5 k-points): 20 s on 16 vCPUs (AMD EPYC).", "Our DFT code, r²SCAN single point with band energies (10 atoms, 6×6×6 k-mesh, bands at 4 k-points): 6 s on 4 vCPUs (AMD EPYC).", "Our DFT code, r²SCAN DFPT Γ-point phonons, permittivity and Born charges with their ground state (10 atoms, 4×4×4 k-mesh, further k-points of its own for the field's response): 9 s on 16 vCPUs (AMD EPYC).", "pydefect, finite-size charge corrections, 17 runs: 2 to 4 s each on 4 vCPUs (AMD EPYC), summing to 46 s.", "Its runs, timed or not, include those on the perfect crystal, and the semilocal search for the defect's structures."]}}